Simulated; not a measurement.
{"formula": "W2O2Te3Se4Cl8", "space_group": "Cc", "property": "effective masses", "method": {"name": "r²SCAN+U+rVV10 without spin–orbit coupling or phonons, as the bare bands' conductivity masses, averaged over each edge's carriers at 300 K", "program": "The DFT code and BoltzTraP2 26.3.1"}, "notes": ["A carrier's mass is the harmonic mean over directions.", "The distance to the next band is the least at one k-point, among the states within 0.1 eV of the edge.", "A density-of-states mass is that of one band with both spins which would hold as many carriers.", "Spin–orbit coupling on its heavy atoms can change the masses markedly.", "The moments are held in their order, which a real crystal may have lost at 300 K. Another order, even of nearly the same energy, can halve or double a heavy mass.", "These masses can depend strongly on the U, and with the same U two codes differed by a quarter in one of our tests. Real carriers in such a crystal may hop as small polarons, which are left out.", "Coordinates of k are in the reciprocal axes of the conventional cell.", "The remaining notes are on the crystal's structure and ground state.", "The magnetic orders were compared without spin–orbit coupling, which is strong on W, and can change which is lowest.", "r²SCAN+U+rVV10 can choose the wrong magnetic order, or give one to a crystal that really has none.", "A U can give moments to a compound with one d electron that really has none, as it does the metal SrVO₃, and VO₂, whose ions really pair."], "caution": "Some of these results are doubtful; see the notes after them.", "structure": {"cell": {"a": 12.016, "b": 10.734, "c": 15.437, "beta": 100.83}, "sites": [["W", "4a", 0, 0.0139, 0], ["W", "4a", 0.01, 0.0161, 0.7512], ["O", "4a", 0.0048, 0.0017, 0.1136], ["O", "4a", 0.0062, 0.026, 0.8638], ["Te", "4a", 0.0067, 0.4106, 0.86], ["Te", "4a", 0.061, 0.3582, 0.1643], ["Te", "4a", 0.4472, 0.1402, 0.0549], ["Se", "4a", 0.1411, 0.4582, 0.5839], ["Se", "4a", 0.1447, 0.4343, 0.3232], ["Se", "4a", 0.3647, 0.0609, 0.8964], ["Se", "4a", 0.3678, 0.0416, 0.6369], ["Cl", "4a", 0.1114, 0.1682, 0.4913], ["Cl", "4a", 0.1249, 0.1912, 0.7408], ["Cl", "4a", 0.1632, 0.1475, 0.0171], ["Cl", "4a", 0.173, 0.1084, 0.2623], ["Cl", "4a", 0.3369, 0.3921, 0.9554], ["Cl", "4a", 0.348, 0.3547, 0.2006], ["Cl", "4a", 0.3844, 0.3075, 0.4746], ["Cl", "4a", 0.397, 0.3318, 0.7272]], "relaxed_in": "r²SCAN+U+rVV10 (U = 3 eV on W)", "starting_structure": "a measured one from the Crystallography Open Database"}, "values": {"electron_mass_mₑ": 2.5, "electron_masses_by_direction_mₑ": {"along c": 0.92, "normal to the bc plane": 12, "along b": 18}, "electron_density_of_states_mass_mₑ": 3.4, "effective_density_of_conduction_states_at_300_K_per_cm3": 1.6e+20, "conduction_bottom_at": "zone-boundary point k = (1, 0, 0)", "distance_to_the_next_conduction_band_of_its_spin_eV": 0.0, "distance_to_the_conduction_bottom_of_the_other_spin_eV": 0.22, "hole_mass_mₑ": 3.1, "hole_masses_by_direction_mₑ": {"at 4° from the normal to the ab plane": 1.4, "along b": 8.5, "at 4° from a": 9.4}, "hole_density_of_states_mass_mₑ": 3.0, "effective_density_of_valence_states_at_300_K_per_cm3": 1.3e+20, "valence_top_at": "zone-boundary point k = (1, 0, 0)", "distance_to_the_next_valence_band_of_its_spin_eV": 0.07, "distance_to_the_valence_top_of_the_other_spin_eV": 0.09}, "ground_state": {"method": "r²SCAN+U+rVV10", "program": "dft", "energy_above_hull_meV_per_atom": 0, "magnetic_order": "ferromagnetic", "kind_of_order_is_decided_in_this_method": false}, "notes_on_the_results": {"notes": ["The remaining notes are on the crystal's structure and ground state.", "The magnetic order is undecided, since the lowest states are too close to rank with confidence.", "The gap depends on the order: in r²SCAN+U+rVV10 and on the same k-points, another state, with opposed spins and no net moment, has a gap that is 0.07 eV wider.", "The ground state's band edges weren't searched for again with spin–orbit coupling, so its gap with that may be too wide.", "The gap in r²SCAN+U+rVV10 may be too narrow, but a U on Mo or W can also open a gap in a crystal that is really a metal."], "on_the_method": {"known_error": "We have no test on magnets or on bands as narrow as its holes', whose masses depend strongly on the functional and the U, and whose real carriers often hop as small polarons."}}, "run_times": {"this_property": ["r²SCAN+U+rVV10 single point with band energies, 9 runs (38 atoms, 48 k-points, spin-polarised): from 79 s (bands at 1 k-point) to 9.9 min (bands at 266 k-points) on 16 vCPUs (AMD EPYC), summing to 56 min.", "BoltzTraP2, band interpolation and Boltzmann transport (38 atoms, 15 bands, 646 irreducible k-points): 9 s on 4 vCPUs (Intel Xeon).", "Together these used 15 vCPU-hours."]}}